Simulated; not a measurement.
{"formula": "SrMg6Zn3", "space_group": "P2_1/m", "property": "orbital make-up of the electronic states", "method": {"name": "r²SCAN, with Löwdin's projections of the states", "program": "our DFT code", "known_error": "In our tests on 61 crystals, our DFT code and VASP agreed within 0.05 eV on a centre and 1 point on a share nine times in ten, but another choice of orbitals often changes a share by 10 to 60% of itself, and typically moves a centre by 0.1 eV, or by 0.3 for an early metal's d and 0.7 for a metal's p."}, "notes": ["Our DFT code projects the states on free atoms' orbitals, made orthogonal by Löwdin's method, and our own script averages over energy, so counts and shares are approximate.", "A shell's centre is the mean energy of the middle 80% of its filled states, over all its element's atoms, and its marks are the means around their 10% and 90% points. Its count includes its share of the bonds, so a formally empty shell has one too.", "In our tests against measurement (in arXiv:1505.05245 and arXiv:2007.11150), r²SCAN put the d states of Zn and Cd 1.6 to 3.2 eV too high.", "Energies are from the Fermi level, and states are counted down to −17 eV. A shell may have gaps between its marks, so its centre is a mean and needn't be a level. Weight in a distant band can pull a mark far out, and the centre too.", "Densities of states are of both spins, and are converged to about 5%, except beside narrow peaks and in dips. Those at the Fermi level are averaged over about 0.1 eV, so beside a steep edge they take in its tail.", "The empty d shell of Sr is projected on for the shares, and not for the counts.", "The d shell of Sr is wide enough to take in part of the neighbours' states, so its weight at the Fermi level can be too high."], "caution": "Some of these results are doubtful; see the notes after them.", "values": {"filled_shells": {"Zn 3d": {"electrons_per_atom": 10.0, "centre_eV": -7.48, "lower_mark_eV": -7.6, "upper_mark_eV": -7.3}}, "states_at_the_fermi_level_per_eV_per_atom": 0.39, "mean_states_per_eV_per_atom_in_ranges_from_the_fermi_level": {"−1.5 to 0 eV": 0.4, "−0.3 to 0 eV": 0.38, "0 to 0.3 eV": 0.38, "0 to 1.5 eV": 0.38}, "shares_at_the_fermi_level_percent": {"Sr 4d": 23, "the rest": 76}, "states_at_the_fermi_level_per_eV_per_atom_of_its_element": {"Sr 4d": 0.92, "Zn 3d": 0.005}}, "structure": {"cell": {"a": 8.333, "b": 4.588, "c": 11.841, "beta": 101.03}, "sites": [["Sr", "2e", 0.0577, 0.25, 0.239], ["Mg", "2e", 0.1088, 0.25, 0.5687], ["Mg", "2e", 0.3325, 0.25, 0.8598], ["Mg", "2e", 0.3987, 0.25, 0.4657], ["Mg", "2e", 0.5996, 0.25, 0.7227], ["Mg", "2e", 0.6599, 0.25, 0.3205], ["Mg", "2e", 0.7294, 0.25, 0.9828], ["Zn", "2e", 0.0647, 0.25, 0.9689], ["Zn", "2e", 0.4291, 0.25, 0.1216], ["Zn", "2e", 0.7823, 0.25, 0.5529]], "relaxed_in": "r²SCAN", "starting_structure": "a calculated one from the Alexandria database"}, "ground_state": {"method": "r²SCAN", "program": "our DFT code", "energy_above_hull_meV_per_atom": 32, "magnetic_order": "none"}, "notes_on_the_results": {"notes": ["Within 1.5 eV of the Fermi level the density of states, per eV and atom and averaged over about 0.1 eV, is highest (0.46) at −0.85 eV. Within 1.5 eV of the Fermi level it is lowest (0.34) at +1.10 eV.", "The rest of the states lies in shells that aren't named, such as most elements' outer s, or in no orbital, as between the atoms. At the Fermi level it is so large that the named shells are a poor description. Most metals' empty p shells aren't projected on, so their neighbours' counts and shares take in part of that weight."]}, "run_times": {"this_property": ["Our DFT code, r²SCAN single point with density of states, 2 runs (20 atoms, 120 k-points, 672-point k-mesh for the density of states): 73 to 77 s each on 16 vCPUs (AMD EPYC).", "Of these, the runs added for the analysis of the shells (methods run: r²SCAN) used 21 vCPU-minutes.", "Of these, the runs added for the analysis of the Fermi level (methods run: r²SCAN) used 19 vCPU-minutes.", "A calculation may also rest on runs that weren't added for it."]}}